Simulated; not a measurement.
{"formula": "Rb2MnSiSe4", "space_group": "Fddd", "property": "relaxed structure and formation energy", "method": {"name": "r²SCAN+rVV10", "program": "dft"}, "notes": ["A learned potential took the relaxation's first steps, and DFT finished it. No distortion of lower symmetry was looked for, except any that an order of spins or orbitals brings, so the crystal may be unstable against one.", "The hull is built from a list of measured and predicted phases of these elements, in the same method. Most of those were relaxed by a learned potential and then loosely by DFT, which in a few left the potential's cell as it was.", "In our tests the cohesive energies of 22 transition metals missed by 0.4 eV per atom on average, and a compound carries its elements' errors in proportion.", "Our list of phases has no other structure of this formula, so none was compared.", "Its gap is called direct or indirect in the zone of the magnetic cell, which is twice as large as the crystal's primitive cell and folds its bands.", "Without a U, the gap in r²SCAN+rVV10 of a compound with moments on an open d shell can be several times too narrow.", "r²SCAN+rVV10 can choose the wrong magnetic order, or give one to a crystal that really has none."], "structure": {"origin_choice": 2, "cell": {"a": 6.008, "b": 13.545, "c": 24.499}, "sites": [["Rb", "16g", 0.125, 0.125, 0.3044], ["Mn", "8a", 0.125, 0.125, 0.125], ["Si", "8b", 0.125, 0.125, 0.625], ["Se", "32h", 0.0955, 0.2768, 0.8217]], "relaxed_in": "r²SCAN+rVV10", "before_relaxation": {"source": "a calculated one from the Alexandria database", "space_group": "Fddd", "origin_choice": 2, "cell": {"a": 6.067, "b": 14.107, "c": 25.133}, "sites": [["Rb", "16g", 0.125, 0.125, 0.3059], ["Mn", "8a", 0.125, 0.125, 0.125], ["Si", "8b", 0.125, 0.125, 0.625], ["Se", "32h", 0.0962, 0.2797, 0.8229]]}}, "values": {"formation_energy_eV_per_atom": -1.063, "energy_above_hull_meV_per_atom": 38, "cohesive_energy_eV_per_atom": 3.66, "band_gap_eV": 2.2, "gap_is_direct": false, "least_direct_gap_eV": 2.3, "density_g_per_cm3": 3.8, "volume_Å3_per_atom": 31.15, "magnetic_order": "antiferromagnetic", "kind_of_order_is_decided_in_this_method": true, "net_moment_μB_per_formula_unit": 0.0, "dimensions_of_bonding": 3, "is_polar": false, "nearest_neighbours_Å": {"Si–Se": 2.29, "Mn–Se": 2.51, "Rb–Se": 3.52}, "neighbours": {"Rb": "8 Se at 3.52 to 3.81 Å", "Mn": "4 Se at 2.51 Å [MnSe₄ tetrahedron, angles 96 to 117°]", "Si": "4 Se at 2.29 Å [SiSe₄ tetrahedron]", "Se": "1 Si at 2.29 Å, 1 Mn at 2.51 Å (Si–Se–Mn 77°) and 4 Rb at 3.52 to 3.81 Å"}, "shortest_distances_of_other_pairs_Å": {"Mn–Si": 3.0}, "lowest_mixture_of_other_formulas": [{"formula": "Rb2Mn3Se4", "space_group": "Ibam", "share_of_atoms": 0.375, "formation_energy_eV_per_atom": -1.199, "structure_is_from": "the Materials Project"}, {"formula": "Rb2Si2Se5", "space_group": "C2/c", "share_of_atoms": 0.375, "formation_energy_eV_per_atom": -0.971, "structure_is_from": "the Materials Project"}, {"formula": "Rb2SiSe3", "space_group": "C2/m", "share_of_atoms": 0.25, "formation_energy_eV_per_atom": -1.146, "structure_is_by_analogy": true}], "energy_above_that_mixture_meV_per_atom": 38}, "notes_on_the_results": {"notes": ["Through its 4 Se, Mn shares edges with 2 Si. Through its 4 Se, Si shares edges with 2 Mn. That count leaves out Rb.", "The formation energy is relative to bcc Rb, antiferromagnetic δ-Mn (lower in r²SCAN+rVV10 than its usual form), diamond Si and trigonal Se."], "on_the_method": {"known_error": "On compounds with a large volume per atom in our tests, it missed measured formation enthalpies by 0.06 eV per atom and volumes by 1.7% on average. Its competing phases and elements may have used any of our builds. Put on one zero, their energies agreed within 0.13 meV per atom in nine of ten, but about one magnetic run in fifty ended in another state."}}, "run_times": {"relaxation_and_ground_state": ["The learned potential PET-OMat, first guess at the structure, which DFT may not use (16 atoms): 7 s on 4 vCPUs (AMD EPYC).", "r²SCAN+rVV10 single point, 4 runs (16 atoms, spin-polarised): from 27 s (20 k-points, light settings) to 45 s (20 k-points) on 4 vCPUs (Intel Xeon), summing to 2.3 min.", "r²SCAN+rVV10 single point, 7 runs (spin-polarised): from 6 s (32 atoms, 10 k-points, light settings) to 58 s (32 atoms, 48 k-points) on 16 vCPUs, summing to 2.8 min.", "r²SCAN+rVV10 relaxation (16 atoms, 20 k-points, spin-polarised, 5 steps): 20 s on 16 vCPUs (Intel Xeon).", "r²SCAN+rVV10 single point with band energies, 2 runs (32 atoms, 48 k-points, spin-polarised): 88 s (bands at 22 k-points) and 2.9 min (bands at 83 k-points) on 16 vCPUs (Intel Xeon).", "Together these used 2.2 vCPU-hours."]}}